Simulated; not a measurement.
{"molecule": "ReI4", "what": "How rhenium tetraiodide ionises, takes up an electron and breaks into ions, in the gas", "formula": "I4Re", "about": "Each species is calculated as one molecule in vacuum, in its lowest form found. Molecules are chosen to fill series, and some have never been made.", "series": ["The ions of MI4, in the gas", "The ions of ReX4, in the gas", "The ions of ReIₙ, in the gas", "Ions by the loss of I from MI4, in the gas", "Ions by the loss of X from ReX4, in the gas", "Ions by the loss of I from ReIₙ, in the gas"], "method": {"program": "PySCF 2.15.1, with density fitting. Our own code converges most of its orbitals, by direct minimisation, moves the atoms, and does some of its sums in a faster order.", "structures": "Relaxed in ωB97X-D3(BJ) and def2-TZVP (def2-SVP on C and H past 12 atoms), with core potentials beyond Kr, and with diffuse s and p functions for an anion. Differences of its forces gave the harmonic vibrations. Hirshfeld's charges and spins rest on spherical, spin-restricted Hartree–Fock atoms in their ground configurations, with fractional fillings.", "search": "A neutral's shapes, conformers and spins were searched with the learned potential OrbMol-v2, and then with DFT. Each ion was relaxed in its likely spins, first in def2-SVP, from the neutral's structure, from forms that the potential proposed and, with up to 8 atoms, from stretched and bent ones. It's the lowest form that any start reached, even if its bonds changed. Other isomers weren't searched for, and may lie lower.", "energies": "Differences of single points on those structures, with all electrons and scalar relativity (X2C), in x2c-TZVPPall with diffuse s, p and d functions (on H, x2c-TZVPall with a diffuse s). Each electronic state is the lowest found in ωB97X-D3(BJ), and the other methods start from it. Open shells are unrestricted, and so is a singlet where that was found to lower it. The main method is ωB97M-V, whose VV10 term is added after convergence, and B2GP-PLYP is a double hybrid. Each species has the spin that is lowest in ωB97M-V, unless all three other functionals put another lower. PBE0, and r²SCAN more so, tend to spread a hole or an extra electron too widely, which makes such ions too stable. An anion counts only if it holds its electron, in ωB97M-V and at its own structure, since the energy of one that doesn't depends on the basis.", "CCSD(T)": "On BHandHLYP's determinant of the same state, in x2c-QZVPPall with diffuse s to f functions (on H, x2c-TZVPPall with diffuse s and p). The empty orbitals are cut to the natural ones with fillings over about 10⁻⁴, and MP2 adds the rest. The valence is correlated, with the outer core of groups 1 to 12 and the filled d shell of groups 13 and 14. It isn't extrapolated to a complete basis.", "shared_terms": "Every method's value includes the same spin–orbit shift, from two-component X2C with Boettger's screening, in a split-valence basis, with 30% exact and 70% non-collinear Slater exchange, whose spin part is scaled where a transition metal's spin would otherwise change. In tests that scaling itself lowered a state by up to 0.14 eV (2% of an ionisation energy), and which states had it isn't recorded. The shift can also miss much of a degenerate level's lowering, which matters most in small radicals of heavy metals. Adiabatic values and thresholds are for 0 K, with the same unscaled zero-point energies. Vertical ones have none. An affinity is positive where the anion lies below the neutral.", "neutrals_whose_search_was_refined_in_PBE0-D3(BJ)_in_dft": ["ReI4", "ReI3"]}, "checks_against_measurements": ["On 24 measured vertical ionisation energies of transition metals' compounds (d⁰ and d¹⁰ halides and oxides, metallocenes and two carbonyls), ωB97M-V is off by a mean of 0.22 eV (2.3%), which passes the limit of 5% that was set beforehand, as do its trends. It had no case like this one, so this counts as unchecked.", "On 23 measured adiabatic ionisation energies of transition metals' compounds (small oxides, carbonyls, Cp compounds and three monofluorides), ωB97M-V is off by a mean of 0.22 eV (2.9%), which passes the limit of 5% that was set beforehand, as do its trends. It had no case like this one, so this counts as unchecked.", "On 36 measured adiabatic electron affinities of transition metals' compounds (mostly oxides and carbonyls, with only two halides), ωB97M-V is off by a mean of 0.20 eV (9.8%), which passes the limit of 12% that was set beforehand, as do its trends. It had no case like this one, so this counts as unchecked.", "On 14 measured vertical detachment energies (two thirds of them of metal halides' closed-shell anions), ωB97M-V is off by a mean of 0.13 eV (2.7%), but that is too few to judge. It gave no value for 1 more. Its mean signed error is -2.0%, and its largest is 0.22 eV. Its differences between related molecules are 17% off, and 5 of the 5 that are clearly not zero have the right sign. The other methods' mean errors are PBE0-D3(BJ) 11.1% on 14, r²SCAN-D4 15.0% on 14, B2GP-PLYP-D3(BJ) 5.4% on 14, CCSD(T) 1.2% on 14.", "On 16 measured thresholds of dissociative ionisation (of halomethanes, three hydrides and three carbonyls), ωB97M-V is off by a mean of 0.25 eV (2.1%), which passes the limit of 3% that was set beforehand, as do its trends. It had no case like this one, so this counts as unchecked.", "Vertical affinities and the other thresholds have no check of their own."], "check_of_the_search": "120 of these molecules, of up to 25 atoms, were drawn at random and calculated again from other starts, with twice the search. Of 63 main-group ones, 59 kept their ionisation energies and adiabatic affinity within 0.05 eV (about 0.5% of an ionisation energy), and in 1 a value changed by over 0.2 eV or only one search found the ion. Of 57 with a transition metal, 54 kept their ionisation energies and adiabatic affinity within 0.05 eV (about 0.5% of an ionisation energy), and in none a value changed by over 0.2 eV or only one search found the ion.", "check_in_a_second_code": "Psi4 1.11 repeated ωB97M-V's single points for 56 small molecules drawn at random, from its own first guess and with no search for the electronic state. Of 99 adiabatic ionisation energies and affinities, 88 agree within 0.02 eV (about 0.2% of an ionisation energy, or 1% of an affinity), and 9 differ by over 0.1 eV. In 8 of those Psi4's total energies are the higher, as they would be if it stopped in a higher state. The median difference is 0.3 meV. ", "doubts": ["ωB97X-D3(BJ)'s bonds from iodine to heavy atoms are often 1 to 2% shorter than PBE0-D3(BJ)'s, and probably too short and stiff. We estimate that this lowers every method's vertical affinity and detachment energy by about 0.05 eV for each iodine, and by up to 0.3 eV (10 to 17%) in SnI4.", "Some of these results are doubtful; see the notes after them."], "ionisation": {"vertical_ionisation_energy": {"eV": {"ωB97M-V": 7.87, "PBE0-D3(BJ)": 7.54, "r²SCAN-D4": 7.29, "B2GP-PLYP-D3(BJ)": 7.21, "CCSD(T)": 7.49}, "agreement": "They agree on its sign, and span 0.66 eV (8% of ωB97M-V's).", "of_which_eV": {"spin–orbit": -0.05}}, "adiabatic_ionisation_energy": {"eV": {"ωB97M-V": 7.63, "PBE0-D3(BJ)": 7.32, "r²SCAN-D4": 7.11, "B2GP-PLYP-D3(BJ)": 7.0, "CCSD(T)": 7.35}, "agreement": "They agree on its sign, and span 0.63 eV (8% of ωB97M-V's).", "of_which_eV": {"zero-point": 0.01, "spin–orbit": 0.02}}, "the_ion's_relaxation_from_the_neutral's_structure_in_ωB97M-V_eV": -0.31, "the_orbital_that_is_emptied_in_ωB97M-V": {"percent_on": {"Re 5d": 50, "I 5p": 46}, "rms_radius_Å": 2.2, "without_that_electron_it_is_a": "triplet"}}, "attachment": {"vertical_electron_affinity": {"eV": {"ωB97M-V": 3.02, "PBE0-D3(BJ)": 2.71, "r²SCAN-D4": 2.5, "B2GP-PLYP-D3(BJ)": 2.67, "CCSD(T)": 2.79}, "agreement": "They agree on its sign, and span 0.52 eV (17% of ωB97M-V's).", "of_which_eV": {"spin–orbit": 0.21}}, "adiabatic_electron_affinity": {"eV": {"ωB97M-V": 3.67, "PBE0-D3(BJ)": 3.34, "r²SCAN-D4": 3.13, "B2GP-PLYP-D3(BJ)": 3.11, "CCSD(T)": 3.43}, "agreement": "They agree on its sign, and span 0.56 eV (15% of ωB97M-V's).", "of_which_eV": {"zero-point": 0.0, "spin–orbit": -0.08}}, "anion's_vertical_detachment_energy": {"eV": {"ωB97M-V": 4.24, "PBE0-D3(BJ)": 3.88, "r²SCAN-D4": 3.64, "B2GP-PLYP-D3(BJ)": 3.79, "CCSD(T)": 3.94}, "agreement": "They agree on its sign, and span 0.60 eV (14% of ωB97M-V's).", "of_which_eV": {"spin–orbit": -0.19}}, "the_ion's_relaxation_from_the_neutral's_structure_in_ωB97M-V_eV": -0.94, "the_extra_electron's_orbital_in_the_relaxed_anion_in_ωB97M-V": {"percent_on": {"I 5p": 50, "Re 5d": 48}, "rms_radius_Å": 2.3, "without_that_electron_it_is_a": "quartet"}}, "breaking": {"a_threshold_is": "The least energy that an electron has to bring, for two parts at rest in their lowest forms. An ion can appear later than that, since no barrier or rate of breaking is calculated, and attachment happens only at the molecule's resonances, which aren't calculated either. A negative threshold means that the step gives out energy. To break a bond into neutrals or an ion pair, an electron usually has to excite the molecule first, which can take several eV more than the energy given. Only the breaks that are listed were calculated, and another, such as one within a ligand or the loss of H2 or HX, may need less.", "breaks": [{"parts": [{"species": "ReI3", "name": "rhenium triiodide", "spins": {"ReI3": "quintet", "ReI3⁺": "quartet", "ReI3⁻": "sextet"}, "in_ωB97M-V_eV": {"adiabatic ionisation energy": 7.84, "adiabatic electron affinity": 3.05}}, {"species": "I", "name": "iodine atom", "spins": {"I": "doublet", "I⁺": "triplet", "I⁻": "singlet"}, "in_ωB97M-V_eV": {"adiabatic ionisation energy": 10.32, "adiabatic electron affinity": 2.92}}], "thresholds": [{"bond dissociation energy at 0 K": "ReI4 → ReI3 + I", "eV": {"ωB97M-V": 1.94, "PBE0-D3(BJ)": 2.25, "r²SCAN-D4": 2.34, "B2GP-PLYP-D3(BJ)": 2.55, "CCSD(T)": 2.06}, "agreement": "They agree on its sign, and span 0.61 eV (31% of ωB97M-V's).", "of_which_eV": {"zero-point": -0.02, "spin–orbit": -0.2}}, {"dissociative ionisation": "e⁻ + ReI4 → ReI3⁺ + I + 2 e⁻", "eV": {"ωB97M-V": 9.79, "PBE0-D3(BJ)": 9.84, "r²SCAN-D4": 9.78, "B2GP-PLYP-D3(BJ)": 9.93, "CCSD(T)": 9.68}, "agreement": "They agree on its sign, and span 0.25 eV (3% of ωB97M-V's).", "of_which_eV": {"zero-point": -0.01, "spin–orbit": -0.27}, "dissociation_energy_of_ReI4⁺_into_these_in_ωB97M-V_eV": 2.16}, {"dissociative ionisation": "e⁻ + ReI4 → ReI3 + I⁺ + 2 e⁻", "eV": {"ωB97M-V": 12.27, "PBE0-D3(BJ)": 12.61, "r²SCAN-D4": 12.72, "B2GP-PLYP-D3(BJ)": 12.81, "CCSD(T)": 12.31}, "agreement": "They agree on its sign, and span 0.54 eV (4% of ωB97M-V's).", "of_which_eV": {"zero-point": -0.02, "spin–orbit": -0.41}, "dissociation_energy_of_ReI4⁺_into_these_in_ωB97M-V_eV": 4.64}, {"dissociative attachment": "e⁻ + ReI4 → ReI3⁻ + I", "eV": {"ωB97M-V": -1.11, "PBE0-D3(BJ)": -0.56, "r²SCAN-D4": -0.33, "B2GP-PLYP-D3(BJ)": -0.18, "CCSD(T)": -0.88}, "agreement": "They agree on its sign, and span 0.93 eV (84% of ωB97M-V's).", "of_which_eV": {"zero-point": -0.03, "spin–orbit": -0.13}, "dissociation_energy_of_ReI4⁻_into_these_in_ωB97M-V_eV": 2.56}, {"dissociative attachment": "e⁻ + ReI4 → ReI3 + I⁻", "eV": {"ωB97M-V": -0.98, "PBE0-D3(BJ)": -0.72, "r²SCAN-D4": -0.66, "B2GP-PLYP-D3(BJ)": -0.37, "CCSD(T)": -0.88}, "agreement": "They agree on its sign, and span 0.61 eV (62% of ωB97M-V's).", "of_which_eV": {"zero-point": -0.02, "spin–orbit": 0.1}, "dissociation_energy_of_ReI4⁻_into_these_in_ωB97M-V_eV": 2.69}, {"ion pair": "e⁻ + ReI4 → ReI3⁺ + I⁻ + e⁻", "eV": {"ωB97M-V": 6.86, "PBE0-D3(BJ)": 6.87, "r²SCAN-D4": 6.78, "B2GP-PLYP-D3(BJ)": 7.02, "CCSD(T)": 6.74}, "agreement": "They agree on its sign, and span 0.28 eV (4% of ωB97M-V's).", "of_which_eV": {"zero-point": -0.01, "spin–orbit": 0.03}}]}], "notes": ["In ωB97M-V the lowest dissociative ionisation here is e⁻ + ReI4 → ReI3⁺ + I + 2 e⁻, at 9.79 eV. It's the lowest in the other methods too.", "In ωB97M-V the lowest dissociative attachment here is e⁻ + ReI4 → ReI3⁻ + I, at -1.11 eV. Another is lower in PBE0-D3(BJ), r²SCAN-D4 and B2GP-PLYP-D3(BJ)."]}, "structures": [{"species": "ReI4", "spin": "quartet", "⟨S²⟩_in_ωB97M-V": 3.78, "spins_relaxed": ["doublet", "quartet"], "electronic_energies_of_other_low_spins_over_this_one_eV": {"doublet": {"ωB97M-V": 0.18, "PBE0-D3(BJ)": 0.19, "r²SCAN-D4": 0.16, "B2GP-PLYP-D3(BJ)": 0.03}}, "in_ωB97X-D3(BJ)": {"parts": [{"part": "Re", "count": 1, "Hirshfeld_charge_e": 0.17, "Hirshfeld_spin": 2.2}, {"part": "I", "count": 4, "distances_Å": {"Re–I": 2.531}, "Hirshfeld_charge_e": -0.04, "Hirshfeld_spin": 0.2}], "angles_degrees": {"I–Re–I": [96, 117]}, "zero_point_energy_eV": 0.069, "harmonic_wavenumbers_cm⁻¹": "12 13 35 63 76 193 232 232 262", "atoms_Å": "Re 0.000 0.000 0.000; I -2.506 -0.350 -0.045; I 1.014 0.666 2.221; I 0.036 1.736 -1.841; I 1.451 -2.048 -0.325"}}, {"species": "ReI4⁺", "spin": "triplet", "⟨S²⟩_in_ωB97M-V": 2.02, "spins_relaxed": ["singlet", "triplet", "quintet"], "electronic_energies_of_other_low_spins_over_this_one_eV": {"singlet": {"ωB97M-V": 0.24, "PBE0-D3(BJ)": 0.25, "r²SCAN-D4": 0.27, "B2GP-PLYP-D3(BJ)": 0.18, "note": "This is a mixture of spins (⟨S²⟩ is 1.01 in ωB97M-V), so the pure singlet's gap may differ much. It's probably about twice as large."}}, "starts_relaxed": {"by the learned potential": 60, "by DFT": 18}, "in_ωB97X-D3(BJ)": {"parts": [{"part": "Re", "count": 1, "Hirshfeld_charge_e": 0.23, "Hirshfeld_spin": 1.3}, {"part": "I", "count": 4, "distances_Å": {"Re–I": 2.467}, "Hirshfeld_charge_e": 0.19, "Hirshfeld_spin": 0.17}], "angles_degrees": {"I–Re–I": [109, 110]}, "zero_point_energy_eV": 0.082, "harmonic_wavenumbers_cm⁻¹": "54 55 56 56 56 216 274 274 274", "atoms_Å": "Re 0.000 0.000 0.000; I -2.413 -0.468 0.211; I 0.871 0.815 2.160; I 0.351 1.721 -1.733; I 1.185 -2.068 -0.638"}}, {"species": "ReI4⁻", "spin": "quintet", "⟨S²⟩_in_ωB97M-V": 6.03, "spins_relaxed": ["singlet", "triplet", "quintet"], "starts_relaxed": {"by the learned potential": 60, "by DFT": 25}, "in_ωB97X-D3(BJ)": {"parts": [{"part": "Re", "count": 1, "Hirshfeld_charge_e": 0.14, "Hirshfeld_spin": 3.26}, {"part": "I", "count": 4, "distances_Å": {"Re–I": 2.629}, "Hirshfeld_charge_e": -0.28, "Hirshfeld_spin": 0.18}], "angles_degrees": {"I–Re–I": [94, 151]}, "zero_point_energy_eV": 0.065, "harmonic_wavenumbers_cm⁻¹": "22 60 68 69 70 166 167 216 217", "atoms_Å": "Re 0.000 0.000 0.000; I -2.194 -1.158 0.871; I 0.227 1.557 2.108; I 1.218 1.701 -1.592; I 0.746 -2.098 -1.399"}}], "notes_on_the_results": {"doubts": ["ωB97M-V is 0.38 eV from CCSD(T) for the vertical ionisation energy, so the main value is unsure.", "CCSD(T) is unsure, since its triples move it by 0.67 eV for e⁻ + ReI4 → ReI3⁻ + I.", "The spin–orbit shift, which is only rough for a transition metal's ions, is 0.41 eV for e⁻ + ReI4 → ReI3 + I⁺ + 2 e⁻."]}, "run_times": ["ωB97X-D3(BJ) relaxations of a neutral species, with its vibrations, and its single points in four functionals and with spin–orbit coupling, and its ions at that structure, its Hartree–Fock orbitals and its dipole in small fields, in PySCF (5 atoms): 2,010 s on 16 vCPUs (AMD EPYC).", "CCSD(T) in a quadruple-zeta basis, in PySCF, 12 runs (4 to 5 atoms): 755 to 6,111 s each on 16 vCPUs (AMD EPYC, Intel Xeon).", "search over the ions' shapes, conformers and spins, with the learned potential OrbMol-v2, 2 runs (4 to 5 atoms): 23 to 27 s each on 4 vCPUs (AMD EPYC).", "ωB97X-D3(BJ) relaxations of a cation, with its vibrations, and its single points in four functionals and with spin–orbit coupling, in PySCF (5 atoms): 1,221 s on 16 vCPUs (AMD EPYC).", "ωB97X-D3(BJ) relaxations of an anion, with its vibrations, and its single points in four functionals and with spin–orbit coupling, in PySCF (5 atoms): 2,813 s on 16 vCPUs (AMD EPYC).", "ωB97X-D3(BJ) relaxations of a neutral species, with its vibrations, and its single points in four functionals and with spin–orbit coupling, and its ions at that structure, its Hartree–Fock orbitals and its dipole in small fields, in PySCF (4 atoms): 1,656 s on 8 vCPUs (AMD EPYC).", "ωB97X-D3(BJ) relaxations of a cation, with its vibrations, and its single points in four functionals and with spin–orbit coupling, in PySCF (4 atoms): 1,626 s on 8 vCPUs (AMD EPYC).", "ωB97X-D3(BJ) relaxations of an anion, with its vibrations, and its single points in four functionals and with spin–orbit coupling, in PySCF (4 atoms): 1,805 s on 8 vCPUs (AMD EPYC).", "ωB97X-D3(BJ) relaxations of a neutral species, with its vibrations, and its single points in four functionals and with spin–orbit coupling, and its ions at that structure, its Hartree–Fock orbitals and its dipole in small fields, in PySCF (1 atoms): 43 s on 4 vCPUs (AMD EPYC).", "CCSD(T) in a quadruple-zeta basis, in PySCF, 3 runs (1 atoms): 11 to 45 s each on 4 vCPUs (AMD EPYC).", "ωB97X-D3(BJ) relaxations of a cation, with its vibrations, and its single points in four functionals and with spin–orbit coupling, in PySCF (1 atoms): 61 s on 4 vCPUs (AMD EPYC).", "ωB97X-D3(BJ) relaxations of an anion, with its vibrations, and its single points in four functionals and with spin–orbit coupling, in PySCF (1 atoms): 39 s on 4 vCPUs (AMD EPYC)."]}